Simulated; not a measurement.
{"formula": "Co3(P2O7)2", "space_group": "P-1", "property": "magnetic ordering temperature, exchange couplings and magnons", "method": {"name": "r²SCAN+U (U = 2.3 eV on Co) fit to collinear orders' energies, with a classical Monte Carlo", "program": "The DFT code and UppASD 6.0.2", "known_error": "On oxides and fluorides with a U it was mostly too low, and came within a quarter of the measured ordering temperature for 7 of 9 in our first test but only 1 of 11 in a second, where it gave 0.1 to 2 times the measured one, and it was far too high for a ferromagnetic iodide."}, "notes": ["These values belong to the calculated collinear order, which may well not be the real one, and another order would have others.", "The couplings are from the energies of collinear orders, with the relaxed crystal held. 27 runs were made, in cells of up to 42 atoms. The k-meshes have 40 to 80 points.", "The Curie–Weiss temperature is much rougher than an ordering temperature, and can have the wrong sign where couplings compete.", "A coupling's neighbours are the number of such pairs that an atom of its first site has, on average.", "With a U the couplings and magnons may still be too strong. Classical spins order too low, which can hide that in the temperature.", "An element's sites are numbered as they come in the structure.", "The remaining notes are on the crystal's structure and ground state.", "In our tests on oxides, the gap in r²SCAN with a U missed measured ones by 0.5 eV on average, and was about as often too wide as too narrow.", "r²SCAN+U can choose the wrong magnetic order, or give one to a crystal that really has none."], "caution": "Some of these results are doubtful; see the notes after them.", "structure": {"cell": {"a": 5.597, "b": 6.877, "c": 7.297, "alpha": 98.12, "beta": 91.21, "gamma": 108.53}, "sites": [["Co", "1a", 0, 0, 0], ["Co", "2i", 0.354, 0.5227, 0.3263], ["P", "2i", 0.0752, 0.2992, 0.6792], ["P", "2i", 0.3596, 0.6968, 0.932], ["O", "2i", 0.0115, 0.0953, 0.7439], ["O", "2i", 0.1445, 0.6631, 0.4245], ["O", "2i", 0.1527, 0.4733, 0.8584], ["O", "2i", 0.2375, 0.8545, 0.903], ["O", "2i", 0.3033, 0.3567, 0.5551], ["O", "2i", 0.4061, 0.2897, 0.1828], ["O", "2i", 0.4301, 0.6896, 0.131]], "relaxed_in": "r²SCAN+U (U = 2.3 eV on Co)", "starting_structure": "a calculated one from the Materials Project"}, "values": {"neel_temperature_K": 53, "mean_field_temperature_K": 105, "curie_weiss_temperature_K": -80, "model_keeps_the_order": true, "magnon_bandwidth_meV": 18, "fastest_magnon_speed_km_per_s": 1.4, "mean_spins_with_what_they_induce_μB": {"Co1": 3.0, "Co2": 4.0}, "chief_couplings": [{"pair": "Co2–Co2", "distance_Å": 3.09, "neighbours": 1, "spins": "parallel", "J_meV": 6.9}, {"pair": "Co2–Co2", "distance_Å": 4.7, "neighbours": 1, "spins": "opposed", "J_meV": -0.26}, {"pair": "Co2–Co2", "distance_Å": 5.07, "neighbours": 1, "spins": "opposed", "J_meV": -9.5}, {"pair": "Co2–Co2", "distance_Å": 5.6, "neighbours": 2, "spins": "opposed", "J_meV": -5.2}, {"pair": "Co1–Co2", "distance_Å": 3.92, "neighbours": 2, "spins": "parallel", "J_meV": -0.5}, {"pair": "Co1–Co2", "distance_Å": 4.95, "neighbours": 2, "spins": "opposed", "J_meV": -0.9}, {"pair": "Co1–Co2", "distance_Å": 5.15, "neighbours": 2, "spins": "parallel", "J_meV": -2.9}, {"pair": "Co1–Co2", "distance_Å": 6.15, "neighbours": 2, "spins": "opposed", "J_meV": -3.9}, {"pair": "Co1–Co2", "distance_Å": 6.47, "neighbours": 2, "spins": "opposed", "J_meV": -0.5}]}, "ground_state": {"method": "r²SCAN+U", "program": "dft", "energy_above_hull_meV_per_atom": 87, "magnetic_order": "antiferromagnetic", "kind_of_order_is_decided_in_this_method": false}, "notes_on_the_results": {"notes": ["They are fitted to E = −Σ J e·e over pairs of unit vectors, so a positive J favours parallel spins. There are 16 couplings, out to 6.9 Å, which take in those of longer bonds. Of the couplings, 7 are too small to tell from none, and taken as none. The fit misses the energies by 0.05 meV per spin, where those energies span 24 meV per spin.", "All of one atom's couplings add up to: Co1 +3.73, Co2 +28.9 meV. In such a sum each counts as positive where it favours this order. In the model, parallel spins lie 20 meV per spin above this order, with the structure held.", "In the model this order is stable against every small turn, so no spiral, canting or other order lies lower.", "Near its ordering temperature its more weakly coupled spins have lost most of their order, which loosens the ties among the rest. So that temperature is from a second Monte Carlo, on a larger sample that is shaped for the stiffness left there. It is only an estimate, and may be the temperature at which the order spreads across one of that sample's layers.", "The magnons are from linear spin-wave theory without anisotropy. The long waves' speed in the slowest direction couldn't be settled.", "With the same couplings, quantum spins that all had one S would have mean-field and Curie–Weiss temperatures (S + 1)/S times as large as these classical ones. But the model's moments differ in size, and if the real spins do too, no such factor holds.", "The remaining notes are on the crystal's structure and ground state.", "Another structure of this formula, one from the Materials Project in space group P2_1/c, lies 46 meV per atom below the crystal."]}, "run_times": {"this_property": ["r²SCAN+U single point, 27 runs (spin-polarised): from 22 s to 71 s (both of those: 42 atoms, 45 k-points) on 16 vCPUs, summing to 20 min.", "UppASD, classical Heisenberg Monte Carlo temperature scan with the model's ground state and spin waves (6 spins and 30 couplings per cell, supercells of some thousands of spins): 25 s on 16 vCPUs (AMD EPYC).", "UppASD, classical Heisenberg Monte Carlo temperature scan on a larger sample (a supercell of some tens of thousands of spins): 2.6 min on 16 vCPUs (AMD EPYC).", "Together these used 6.1 vCPU-hours."]}}